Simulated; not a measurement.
{"formula": "Na3Sn2ClF6", "space_group": "R-3c", "property": "relaxed structure and ground state", "method": {"name": "SCAN", "program": "VASP 6.6.1", "in_general": "The crystal is relaxed with density functional theory in VASP, a plane-wave PAW code, using SCAN, a meta-GGA functional, with spin. DFT starts from a learned potential's guess (PET-MAD or PET-OMat) where that lies near the starting structure, and from the starting structure too where the guess goes far. A few collinear magnetic orders are tried wherever a moment survives, and the relaxation keeps the starting symmetry unless such an order lowers it. All this is at 0 K, for perfectly ordered crystals, without zero-point energy, spin–orbit coupling, a Hubbard U or long-range dispersion forces. VASP gives the energies, forces and stresses, and our own optimiser moves the atoms and the cell, with the stress corrected for the finite cutoff."}, "structure": {"cell": {"a": 5.677, "c": 42.677}, "sites": [["Na", "6b", 0, 0, 0], ["Na", "12c", 0, 0, 0.184], ["Sn", "12c", 0, 0, 0.1077], ["Cl", "6a", 0, 0, 0.25], ["F", "36f", 0.0422, 0.4164, 0.3069]], "relaxed_in": "SCAN", "starting_structure": "a calculated one from the Materials Cloud three-dimensional crystals database, as copied in the data set Massive Atomic Diversity", "before_relaxation": {"space_group": "R-3c", "cell": {"a": 5.726, "c": 43.025}, "sites": [["Na", "6b", 0, 0, 0], ["Na", "12c", 0, 0, 0.1845], ["Sn", "12c", 0, 0, 0.1072], ["Cl", "6a", 0, 0, 0.25], ["F", "36f", 0.0418, 0.4178, 0.3062]]}}, "values": {"volume_Å3_per_atom": 16.55, "density_g_per_cm3": 3.81, "formation_energy_eV_per_atom": -2.578, "band_gap_eV": 3.56, "least_direct_gap_eV": 3.79, "magnetic_order": "none"}, "notes_on_the_results": {"notes": ["Relaxed Na₃Sn₂ClF₆: space group R-3c, 24 atoms in the primitive cell, 16.55 Å³ per atom, 3.81 g/cm³", "Neighbours: Na1 has 6 F at 2.24 Å [NaF₆ octahedron, angles 83 to 97°]. Na2 has 6 F (3 at 2.29 and 3 at 2.43 Å) and 1 Cl at 2.81 Å. Sn has 3 F at 2.08 Å [SnF₃ trigonal pyramid]. Cl has 2 Na at 2.81 Å (180° apart). F has 1 Sn at 2.08 Å and 3 Na (1 at 2.24, 1 at 2.29 and 1 at 2.43 Å). The shortest Na–Sn distance is 3.26 Å, Na–Na 3.36 Å and Sn–Sn 3.88 Å.", "Formation energy: −2.578 eV per atom, from bcc Na (space group Im-3m), grey Sn (space group Fd-3m), Cl₂ molecules and F₂ molecules.", "Magnetism: no moments survive from a start with parallel spins.", "Band gap (SCAN): 3.56 eV, indirect, from the zone-boundary point k = (0, 0.5, 1) to a point near k = (0.33, 0.33, 0). The least direct gap is 3.79 eV, at a point near k = (0.25, 0.37, 1). Here k is in the reciprocal axes of the conventional cell."]}, "run_times": {"this_calculation": ["The learned potential PET-MAD, first guess at the structure, which DFT may not use (24 atoms): 10 s on 4 vCPUs (Intel Xeon).", "VASP, SCAN single point (24 atoms, 16 k-points, spin-polarised, light settings): 9.0 min on 4 vCPUs (AMD EPYC).", "VASP, SCAN single point (24 atoms, 64 k-points): 5.1 min on 16 vCPUs (Intel Xeon).", "The learned potential PET-OMat, finite-difference Hessian to precondition DFT's relaxation (24 atoms): 9 s on 4 vCPUs (Intel Xeon).", "VASP, SCAN relaxation (24 atoms, 16 k-points, 5 steps): 12 min on 16 vCPUs (Intel Xeon).", "VASP, SCAN single point with band energies (24 atoms, 32 k-points, bands at 105 k-points): 19 min on 16 vCPUs (AMD EPYC).", "Together these used 10 vCPU-hours."]}}